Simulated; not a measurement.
{"material": "amorphous Ge₂₇Te₇₃", "nominal_atomic_percent": {"Ge": 27.0, "Te": 73.0}, "how_its_cells_were_made": "A learned potential (a NEP) cooled 6 melts of about 100 atoms (starting temperature 1200 K) at 0.7 to 2.1 K/ps, under 0.3 GPa, and another, PET-MAD, annealed them. VASP, in r²SCAN+rVV10 without spin, then relaxed each glass's atoms and volume at 0 K. The melts were cooled under a load, which was chosen to bring six trial glasses near their measured densities. So fast a quench leaves more disorder than a real glass has, and the composition may really crystallise or unmix.", "cell": "Number 1 of 6. One cell's values scatter about the glass's.", "atoms_in_the_cell": {"Ge": 27, "Te": 73}, "structure": {"method": "A learned potential's quench, last relaxed in r²SCAN+rVV10 by our DFT code.", "cubic_cell_side_angstrom": 15.357, "positions_angstrom": {"Ge": [[11.6, 14.23, 8.34], [13.55, 11.85, 0.73], [4.09, 12.91, 11.61], [2.75, 10.72, 9.32], [5.36, 14.01, 8.61], [14.66, 1.02, 7.89], [13.98, 4.72, 8.35], [5.93, 4.64, 11.32], [13.17, 5.87, 5.2], [10.34, 8.45, 10.8], [8.57, 12.29, 6.7], [13.21, 8.46, 8.24], [3.49, 6.98, 1.2], [10.45, 9.93, 14.41], [12.76, 8.66, 2.79], [0.18, 7.93, 8.87], [8.7, 14.62, 5.96], [2.64, 14.16, 13.26], [7.57, 6.45, 8.19], [13.53, 14.63, 13.35], [9.12, 7.1, 1.97], [0.78, 4.53, 15.27], [5.19, 1.31, 5.89], [9.01, 5.09, 11.93], [5.39, 7.61, 4.02], [7.64, 14.75, 3.71], [10.54, 3.73, 3.33]], "Te": [[7.24, 0.7, 7.54], [3.27, 14.89, 6.24], [0.69, 9.75, 10.61], [9.03, 2.78, 13.04], [13.35, 14.44, 0.61], [14.16, 13.94, 8.66], [13.86, 5.23, 14.26], [3.21, 13.13, 4.08], [0.26, 13.13, 12.69], [6.21, 14.26, 11.26], [14.5, 8.26, 0.78], [11.87, 6.26, 7.84], [0.09, 4.57, 6.21], [2.41, 10.41, 6.77], [11.16, 0.08, 6.05], [10.45, 7.4, 15.11], [2.56, 5.33, 13.5], [3.63, 13.96, 0.31], [11.21, 1.26, 2.71], [5.08, 7.24, 8.14], [1.03, 2.06, 9.54], [3.64, 1.42, 9.05], [0.63, 2.04, 0.69], [7.57, 12.68, 14.28], [6.28, 8.89, 6.12], [8.07, 5.83, 5.64], [1.9, 7.69, 6.92], [3.32, 8.87, 3.17], [0.35, 10.65, 1.66], [6.45, 12.43, 3.57], [13.39, 1.76, 12.73], [12.76, 10.19, 6.35], [14.32, 14.09, 4.5], [12.99, 4.43, 2.78], [12.63, 9.63, 10.48], [6.82, 8.3, 1.91], [15.3, 5.82, 10.31], [12.73, 2.96, 15.34], [8.05, 4.21, 9.55], [6.22, 2.43, 12.71], [9.12, 8.56, 8.51], [11.29, 6.17, 11.67], [8.98, 10.14, 12.24], [5.88, 10.54, 14.1], [10.72, 11.73, 8.14], [11.95, 11.17, 2.66], [0.99, 14.02, 2.62], [5.11, 4.95, 4.32], [1.13, 5.87, 2.23], [9.11, 15.25, 1.6], [14.67, 1.43, 5.28], [2.69, 3.78, 3.3], [3.74, 5.18, 10.22], [8.72, 11.07, 4.4], [3.49, 11.2, 0.07], [12.82, 2.52, 9.07], [6.67, 11.6, 8.28], [2.55, 13.31, 9.48], [9.69, 3.53, 5.83], [4.65, 10.35, 11.17], [7.05, 6.66, 12.56], [8.66, 4.54, 1.75], [10.49, 15.3, 10.42], [9.39, 11.6, 0.75], [3.37, 1.94, 0.14], [4.42, 3.47, 7.17], [10.65, 7.61, 4.03], [2.96, 1.45, 12.8], [6.14, 1.48, 3.5], [14.47, 8.33, 4.79], [12.9, 10.81, 13.78], [2.3, 7.96, 14.31], [11.51, 13.34, 12.15]]}}, "density": {"method": "The volume that VASP's r²SCAN+rVV10 gave after the learned potential's quench.", "known_error": "It was about 4% under the measured density in 32 chalcogenide glasses and films.", "g_per_cm3": 5.17}, "thermal_conductivity": {"method": "Calculated by the harmonic theory of Allen and Feldman, in r²SCAN+rVV10 without spin, by our plane-wave PAW DFT code. That relaxed the cell's atoms again at its volume, to 0.003 eV/Å, and found its force constants by perturbation theory, at 300 eV and Γ. They were interpolated to 4×4×4 wavevectors, with the long-ranged forces of the Born charges. A mode's diffusivity sums its couplings to the others by the heat flux, and we gave that sum's delta function a Gaussian's standard deviation of 0.27 meV, which is four spacings of the lower half of the modes. The modes have Bose–Einstein statistics, and the structure is frozen at every temperature. Anharmonicity, the long free paths of sound waves, any electrons' heat and a film's interfaces are left out.", "known_error": "It usually reads low, and it failed its check on changes. For about 35 chalcogenide glasses and films at room temperature, it gave a median of about 0.75 of the measured value, and 0.6 to 1.15 for eight in ten. Most bulk selenides read about 0.7, as did Ge₂Sb₂Te₅, the best-measured film, while one laboratory's films and two Te-rich glasses mostly read high. It followed the changes among bulk Ge–Ga–Se glasses, but among like tellurides it did worse than assuming none. Other temperatures are unchecked, and many such glasses soften or crystallise below 600 K.", "at_300_k_w_per_m_k": 0.112, "along_x_y_and_z_at_300_k_w_per_m_k": [0.116, 0.111, 0.109], "by_temperature_w_per_m_k": {"100 K": 0.106, "150 K": 0.11, "200 K": 0.111, "250 K": 0.112, "300 K": 0.112, "400 K": 0.113, "500 K": 0.113, "600 K": 0.113}}, "dielectric_response": {"method": "Perturbation theory in r²SCAN+rVV10 by our DFT code, on one shifted k-point, with the ions' part from the harmonic modes at Γ. One soft mode can dominate that part in a cell.", "known_error": "These weren't checked against measurements, and defect levels in a quenched cell's gap can inflate them. In 99 chalcogenide cells the electronic constant was a median 6% above that of a method in VASP, and the static one 9%. In this cell, the program warned that the k-points may be too few for this response.", "electronic_dielectric_constant": 14.1, "static_dielectric_constant": 23.2, "mean_born_charges_e": {"Ge": 2.05, "Te": -0.76}}, "notes_on_the_results": {"remarks": ["1 of the 6 melts showed Bragg peaks at first, and ended amorphous only when cooled again, faster."]}, "run_times": ["r²SCAN+rVV10 relaxation, perturbation theory with a field and Allen–Feldman sums in our DFT code (100 atoms): 3,524 s on 16 vCPUs (AMD EPYC)."]}